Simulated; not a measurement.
{"material": "amorphous Sc₁O₁.₀₉N₀.₂₇ on SiGe", "family": "amorphous insulators on silicon, germanium and other cubic channels", "design": {"channel": "SiGe", "host": "Sc", "guest": null, "share": 0.3, "nitrogen": 0.2}, "what": "one periodic stack of amorphous Sc₁O₁.₀₉N₀.₂₇ and SiGe(001), with two interfaces", "formula": "Sc54Ge44N18O70Si44", "method": "A stack is periodic, with two abrupt interfaces on SiGe(001), and has no native oxide, interlayer, hydrogen or fixed charge. The insulator has just enough extra anions to take the electrons of the faces' cut bonds. The channel is an unstrained, ordered cell of eight atoms, and not a random alloy. The insulator was melted and quenched between the faces by the learned potential PET-MAD, with every mass set to 25 u, under restraints that keep the channel whole, its back bonds free of anions, the anions apart and the film unpolarised. Then r²SCAN relaxed it for up to about eight steps at one k-point, with the channel's inner planes held, and lined up the two sides by the potentials at their atoms. The insulator's edges are medians over 6 cells of the glass alone, which PET-MAD quenched and r²SCAN relaxed. They are from PBE0 with 1/ε∞ of exact exchange, in one snapshot of PET-MAD's zero-point and 300 K vibrations. The channel's edges are HSE06's at r²SCAN's lattice, with the valence edge raised as spin–orbit coupling raises r²SCAN's. The code is our DFT code, but for the channel's lattice and spin–orbit shift and the glass's ε∞, which are VASP's.", "check_against_measurements": {"summary": "This method failed its check, against internal photoemission from one group on 12 channels and photoemission from seven groups on silicon. Between channels, a change in the insulator's conduction edge over the channel's valence edge was 0.68 eV off (root mean square), where 0.5 was allowed and predicting no change gives 0.70. A change of insulator was 0.69 eV off for electrons, against 0.64, and 0.87 for holes, against 0.92. Without silica, both were about twice as far off as predicting no change. Against internal photoemission, the conduction edges of insulators other than silica lay 0.5 eV too low on silicon, on average, and 0.5 eV too high on germanium. Barriers for holes were 0.7 eV too high on average, and Al₂O₃'s and HfO₂'s on silicon 0.9 to 2.3 eV too high. Nine of the alloy channels weren't compared, SiGe among them. The channel's gap, which the barrier for electrons subtracts, is unchecked, as are the density, the permittivity and the bonds.", "properties": {}}, "caveats": ["The potential feels no long-range field, and it sets where the ions near the interface end up, and so the interface's dipole. Melting eight pairs again in r²SCAN moved their mean barriers by up to 0.7 eV, and the standard errors leave that out.", "A stack has a gap if r²SCAN gives it over 0.3 eV at its one k-point. The others are averaged in, and the mean is unsound if they are the majority.", "By our own rule, a cell is partly crystallised if its cations' strongest Bragg peak is over half a perfect crystal's. Glassy ones have 0.15 to 0.4 of it, and some lie between.", "The hybrid's gaps of these glasses can miss those of real films by about 2 eV either way. Silica's is 9.9 eV against a measured 8.9 (Afanas'ev and Stesmans, 2000)."], "this_stack": {"electron_barrier_ev": 2.018, "hole_barrier_ev": 1.362, "r2scan_gap_at_one_k_point_ev": 0.785}, "mean_of_all_stacks": {"electron_barrier_ev": 1.619, "hole_barrier_ev": 1.759, "percent_with_a_gap": 70.0}, "partly_crystallised": false, "strongest_bragg_peak_of_the_cations": 0.312, "mean_atom_of_the_channel_faces": {"bonds_to_insulator_anions": 1.875, "bonds_to_insulator_cations": 0.0, "bonds_along_the_face": 0.0, "share_with_under_four_bonds": 0.125}, "largest_force_left_ev_angstrom": 0.055, "quench_ps": 13.8, "structure_from_learned_potential": {"lattice_angstrom": [[11.106, 0.0, 0.0], [0.0, 11.106, 0.0], [0.0, 0.0, 31.3]], "sites_fractional": [["Si", 0.0014, 0.0137, 0.4554], ["Ge", 0.2162, 0.2228, 0.4482], ["Si", 0.0233, 0.499, 0.4444], ["Ge", 0.2437, 0.7143, 0.4449], ["Si", 0.5162, 0.0147, 0.4412], ["Ge", 0.7162, 0.2148, 0.4347], ["Si", 0.5268, 0.5238, 0.4491], ["Ge", 0.7207, 0.726, 0.439], ["Si", 0.1174, 0.3634, 0.3982], ["Ge", 0.376, 0.1289, 0.4018], ["Si", 0.1143, 0.8731, 0.4083], ["Ge", 0.3896, 0.6175, 0.3977], ["Si", 0.6164, 0.381, 0.401], ["Ge", 0.8856, 0.1172, 0.4003], ["Si", 0.6188, 0.876, 0.3965], ["Ge", 0.886, 0.6219, 0.403], ["Si", 0.9988, 0.2453, 0.3539], ["Ge", 0.2438, 0.9963, 0.3592], ["Si", 0.0042, 0.752, 0.3576], ["Ge", 0.2476, 0.4955, 0.3557], ["Si", 0.4991, 0.2526, 0.3559], ["Ge", 0.7491, 0.999, 0.3547], ["Si", 0.5012, 0.7488, 0.3534], ["Ge", 0.7499, 0.5, 0.3569], ["Si", 0.1223, 0.125, 0.3105], ["Ge", 0.3778, 0.375, 0.3105], ["Si", 0.1223, 0.625, 0.3105], ["Ge", 0.3778, 0.875, 0.3105], ["Si", 0.6223, 0.125, 0.3105], ["Ge", 0.8778, 0.375, 0.3105], ["Si", 0.6223, 0.625, 0.3105], ["Ge", 0.8778, 0.875, 0.3105], ["Si", 0.0027, 0.0, 0.2661], ["Ge", 0.2472, 0.25, 0.2661], ["Si", 0.0027, 0.5, 0.2661], ["Ge", 0.2472, 0.75, 0.2661], ["Si", 0.5027, 0.0, 0.2661], ["Ge", 0.7472, 0.25, 0.2661], ["Si", 0.5027, 0.5, 0.2661], ["Ge", 0.7472, 0.75, 0.2661], ["Si", 0.1223, 0.375, 0.2218], ["Ge", 0.3778, 0.125, 0.2218], ["Si", 0.1223, 0.875, 0.2218], ["Ge", 0.3778, 0.625, 0.2218], ["Si", 0.6223, 0.375, 0.2218], ["Ge", 0.8778, 0.125, 0.2218], ["Si", 0.6223, 0.875, 0.2218], ["Ge", 0.8778, 0.625, 0.2218], ["Si", 0.0027, 0.25, 0.1774], ["Ge", 0.2472, 0.0, 0.1774], ["Si", 0.0027, 0.75, 0.1774], ["Ge", 0.2472, 0.5, 0.1774], ["Si", 0.5027, 0.25, 0.1774], ["Ge", 0.7472, 0.0, 0.1774], ["Si", 0.5027, 0.75, 0.1774], ["Ge", 0.7472, 0.5, 0.1774], ["Si", 0.1223, 0.125, 0.1331], ["Ge", 0.3778, 0.375, 0.1331], ["Si", 0.1223, 0.625, 0.1331], ["Ge", 0.3778, 0.875, 0.1331], ["Si", 0.6223, 0.125, 0.1331], ["Ge", 0.8778, 0.375, 0.1331], ["Si", 0.6223, 0.625, 0.1331], ["Ge", 0.8778, 0.875, 0.1331], ["Si", 0.0095, 0.0001, 0.0881], ["Ge", 0.2476, 0.2473, 0.0875], ["Si", 0.0015, 0.5046, 0.0881], ["Ge", 0.2461, 0.7505, 0.0869], ["Si", 0.5035, 0.0034, 0.0888], ["Ge", 0.7439, 0.2562, 0.0877], ["Si", 0.5083, 0.5031, 0.0872], ["Ge", 0.7444, 0.7497, 0.0859], ["Si", 0.1272, 0.3836, 0.0452], ["Ge", 0.3933, 0.1348, 0.0429], ["Si", 0.1284, 0.8795, 0.0396], ["Ge", 0.3887, 0.6351, 0.0439], ["Si", 0.6334, 0.3896, 0.0392], ["Ge", 0.8917, 0.1401, 0.0488], ["Si", 0.6224, 0.8887, 0.042], ["Ge", 0.8769, 0.6209, 0.0404], ["Si", 0.9984, 0.2712, 0.0021], ["Ge", 0.2946, 0.9834, 0.9968], ["Si", 0.9624, 0.7863, 0.0029], ["Ge", 0.2709, 0.4924, 0.0015], ["Si", 0.4898, 0.2869, 0.9983], ["Ge", 0.7707, 0.0183, 0.0025], ["Si", 0.5005, 0.7668, 0.9977], ["Ge", 0.7863, 0.4791, 0.9836], ["O", 0.6595, 0.498, 0.8433], ["N", 0.7535, 0.2884, 0.6828], ["O", 0.8761, 0.7763, 0.6658], ["O", 0.3975, 0.8584, 0.9749], ["O", 0.7489, 0.0655, 0.5697], ["Sc", 0.9147, 0.1976, 0.9163], ["N", 0.4886, 0.2717, 0.8524], ["O", 0.281, 0.7373, 0.8101], ["O", 0.0812, 0.7982, 0.7092], ["O", 0.3152, 0.8654, 0.5541], ["N", 0.0617, 0.6257, 0.8884], ["Sc", 0.1691, 0.1796, 0.6593], ["Sc", 0.6437, 0.1425, 0.9133], ["O", 0.6825, 0.7538, 0.6086], ["O", 0.7323, 0.7353, 0.8714], ["Sc", 0.6965, 0.8898, 0.7548], ["O", 0.9651, 0.2833, 0.7336], ["Sc", 0.1974, 0.8899, 0.8349], ["Sc", 0.5357, 0.6312, 0.7348], ["Sc", 0.5049, 0.6902, 0.6246], ["N", 0.546, 0.2459, 0.9518], ["N", 0.5803, 0.7736, 0.7887], ["O", 0.1645, 0.8217, 0.6247], ["N", 0.2191, 0.499, 0.8345], ["Sc", 0.8442, 0.6544, 0.6145], ["Sc", 0.4011, 0.9049, 0.9043], ["Sc", 0.1395, 0.4571, 0.8927], ["Sc", 0.8231, 0.4077, 0.8584], ["N", 0.5491, 0.0056, 0.8886], ["O", 0.1974, 0.5044, 0.5554], ["O", 0.6873, 0.5245, 0.7579], ["O", 0.4607, 0.0192, 0.7469], ["Sc", 0.1524, 0.7111, 0.9309], ["Sc", 0.0049, 0.5522, 0.5438], ["O", 0.8621, 0.8877, 0.9966], ["O", 0.453, 0.5191, 0.8931], ["O", 0.0648, 0.1988, 0.9627], ["Sc", 0.3098, 0.3267, 0.8253], ["O", 0.3296, 0.079, 0.6633], ["O", 0.6385, 0.8522, 0.5184], ["Sc", 0.439, 0.3476, 0.9103], ["Sc", 0.4456, 0.8134, 0.5172], ["N", 0.4235, 0.5185, 0.7758], ["O", 0.2825, 0.3033, 0.6152], ["O", 0.9334, 0.8906, 0.5932], ["O", 0.3753, 0.9562, 0.8356], ["O", 0.3663, 0.7436, 0.7285], ["O", 0.4312, 0.934, 0.4709], ["O", 0.0589, 0.0453, 0.6972], ["Sc", 0.2564, 0.6105, 0.7567], ["O", 0.8685, 0.3188, 0.8055], ["Sc", 0.2886, 0.9605, 0.6075], ["Sc", 0.9474, 0.8177, 0.5367], ["Sc", 0.4727, 0.9578, 0.683], ["N", 0.7733, 0.5284, 0.9283], ["O", 0.3769, 0.3789, 0.9829], ["Sc", 0.3794, 0.6054, 0.8406], ["N", 0.5209, 0.5644, 0.6749], ["O", 0.2244, 0.9586, 0.769], ["Sc", 0.2419, 0.705, 0.5662], ["O", 0.4914, 0.2969, 0.6847], ["Sc", 0.7205, 0.1839, 0.6184], ["Sc", 0.7399, 0.8942, 0.6445], ["Sc", 0.6178, 0.4212, 0.6538], ["O", 0.2615, 0.3095, 0.8975], ["O", 0.7758, 0.2201, 0.8753], ["Sc", 0.8835, 0.6605, 0.9013], ["Sc", 0.1944, 0.4685, 0.6254], ["Sc", 0.7806, 0.1454, 0.7984], ["O", 0.6335, 0.8596, 0.6954], ["O", 0.1527, 0.5725, 0.4556], ["O", 0.3154, 0.6859, 0.4963], ["O", 0.2122, 0.5451, 0.9519], ["O", 0.7592, 0.5026, 0.625], ["Sc", 0.2758, 0.4795, 0.5003], ["Sc", 0.0559, 0.9328, 0.7559], ["Sc", 0.0859, 0.414, 0.7172], ["Sc", 0.3724, 0.3933, 0.7184], ["O", 0.9871, 0.7426, 0.9543], ["O", 0.6644, 0.0097, 0.8119], ["Sc", 0.2366, 0.2013, 0.5623], ["N", 0.9124, 0.9702, 0.4961], ["O", 0.0684, 0.5791, 0.7608], ["Sc", 0.0297, 0.2079, 0.8229], ["Sc", 0.268, 0.7285, 0.6693], ["O", 0.828, 0.7611, 0.7612], ["Sc", 0.6137, 0.8589, 0.8509], ["O", 0.7549, 0.0669, 0.7354], ["O", 0.0354, 0.1065, 0.8811], ["O", 0.573, 0.6903, 0.9632], ["N", 0.4036, 0.8371, 0.6431], ["N", 0.631, 0.1005, 0.4632], ["Sc", 0.8116, 0.3861, 0.741], ["Sc", 0.603, 0.6159, 0.9048], ["Sc", 0.1809, 0.1572, 0.9138], ["O", 0.0035, 0.5353, 0.6094], ["Sc", 0.4982, 0.0946, 0.8317], ["O", 0.444, 0.4549, 0.4833], ["O", 0.2275, 0.8401, 0.8956], ["O", 0.4947, 0.675, 0.5594], ["O", 0.3765, 0.108, 0.5764], ["Sc", 0.4012, 0.8603, 0.7767], ["N", 0.8515, 0.6624, 0.5479], ["N", 0.1256, 0.0933, 0.5996], ["N", 0.204, 0.1867, 0.8121], ["O", 0.2407, 0.2933, 0.4995], ["O", 0.2866, 0.04, 0.9432], ["O", 0.5888, 0.0795, 0.6542], ["Sc", 0.898, 0.1389, 0.7047], ["Sc", 0.7277, 0.0046, 0.5123], ["Sc", 0.9019, 0.395, 0.6404], ["O", 0.4106, 0.2726, 0.7702], ["O", 0.2264, 0.2692, 0.7164], ["O", 0.9933, 0.3437, 0.8823], ["O", 0.075, 0.3443, 0.656], ["N", 0.6231, 0.6282, 0.4701], ["O", 0.8835, 0.253, 0.6005], ["O", 0.9159, 0.5031, 0.7012], ["Sc", 0.5611, 0.3922, 0.8012], ["O", 0.5862, 0.2965, 0.6062], ["Sc", 0.7345, 0.6415, 0.8061], ["O", 0.8582, 0.0435, 0.6485], ["Sc", 0.0627, 0.6351, 0.8227], ["O", 0.4828, 0.7529, 0.8789], ["Sc", 0.9443, 0.6783, 0.721], ["Sc", 0.0221, 0.8958, 0.6535], ["Sc", 0.4436, 0.2024, 0.6273], ["Sc", 0.9403, 0.0805, 0.5867], ["O", 0.8923, 0.345, 0.9755], ["O", 0.6646, 0.2694, 0.7695], ["Sc", 0.6688, 0.6868, 0.5395], ["O", 0.9489, 0.0744, 0.7873], ["O", 0.0872, 0.7128, 0.5346], ["O", 0.7865, 0.0855, 0.9502], ["O", 0.9762, 0.4528, 0.4897], ["Sc", 0.6172, 0.1877, 0.7135], ["O", 0.8875, 0.5755, 0.8356], ["O", 0.0502, 0.8201, 0.8094], ["N", 0.236, 0.5206, 0.6979], ["O", 0.301, 0.6178, 0.6196], ["Sc", 0.2901, 0.1366, 0.7558], ["O", 0.1092, 0.1106, 0.4675]]}, "structure_after_r2scan": {"lattice_angstrom": [[11.106, 0.0, 0.0], [0.0, 11.106, 0.0], [0.0, 0.0, 31.3]], "sites_fractional": [["Si", 0.003, 0.0043, 0.4542], ["Ge", 0.2108, 0.2191, 0.4483], ["Si", 0.0194, 0.4938, 0.4438], ["Ge", 0.2387, 0.7069, 0.4441], ["Si", 0.5097, 0.0096, 0.4412], ["Ge", 0.7119, 0.204, 0.4316], ["Si", 0.5202, 0.5143, 0.4484], ["Ge", 0.7088, 0.7156, 0.4373], ["Si", 0.1139, 0.3589, 0.3979], ["Ge", 0.3718, 0.1272, 0.4023], ["Si", 0.1146, 0.8673, 0.4079], ["Ge", 0.3867, 0.6144, 0.3976], ["Si", 0.6135, 0.3735, 0.4005], ["Ge", 0.8884, 0.113, 0.4005], ["Si", 0.6139, 0.8724, 0.3963], ["Ge", 0.8846, 0.6218, 0.4035], ["Si", 0.9961, 0.2428, 0.3531], ["Ge", 0.2423, 0.994, 0.3589], ["Si", 0.002, 0.75, 0.3571], ["Ge", 0.2449, 0.4924, 0.3555], ["Si", 0.4949, 0.249, 0.3552], ["Ge", 0.7464, 0.9967, 0.355], ["Si", 0.4982, 0.7454, 0.3528], ["Ge", 0.7465, 0.4974, 0.3571], ["Si", 0.1223, 0.125, 0.3105], ["Ge", 0.3778, 0.375, 0.3105], ["Si", 0.1223, 0.625, 0.3105], ["Ge", 0.3778, 0.875, 0.3105], ["Si", 0.6223, 0.125, 0.3105], ["Ge", 0.8778, 0.375, 0.3105], ["Si", 0.6223, 0.625, 0.3105], ["Ge", 0.8778, 0.875, 0.3105], ["Si", 0.0027, 0.0, 0.2661], ["Ge", 0.2472, 0.25, 0.2661], ["Si", 0.0027, 0.5, 0.2661], ["Ge", 0.2472, 0.75, 0.2661], ["Si", 0.5027, 0.0, 0.2661], ["Ge", 0.7472, 0.25, 0.2661], ["Si", 0.5027, 0.5, 0.2661], ["Ge", 0.7472, 0.75, 0.2661], ["Si", 0.1223, 0.375, 0.2218], ["Ge", 0.3778, 0.125, 0.2218], ["Si", 0.1223, 0.875, 0.2218], ["Ge", 0.3778, 0.625, 0.2218], ["Si", 0.6223, 0.375, 0.2218], ["Ge", 0.8778, 0.125, 0.2218], ["Si", 0.6223, 0.875, 0.2218], ["Ge", 0.8778, 0.625, 0.2218], ["Si", 0.0027, 0.25, 0.1774], ["Ge", 0.2472, 0.0, 0.1774], ["Si", 0.0027, 0.75, 0.1774], ["Ge", 0.2472, 0.5, 0.1774], ["Si", 0.5027, 0.25, 0.1774], ["Ge", 0.7472, 0.0, 0.1774], ["Si", 0.5027, 0.75, 0.1774], ["Ge", 0.7472, 0.5, 0.1774], ["Si", 0.1223, 0.125, 0.1331], ["Ge", 0.3778, 0.375, 0.1331], ["Si", 0.1223, 0.625, 0.1331], ["Ge", 0.3778, 0.875, 0.1331], ["Si", 0.6223, 0.125, 0.1331], ["Ge", 0.8778, 0.375, 0.1331], ["Si", 0.6223, 0.625, 0.1331], ["Ge", 0.8778, 0.875, 0.1331], ["Si", 0.0087, 0.9993, 0.0885], ["Ge", 0.2473, 0.2466, 0.088], ["Si", 0.0005, 0.5047, 0.0887], ["Ge", 0.2461, 0.7496, 0.0874], ["Si", 0.5024, 0.0034, 0.089], ["Ge", 0.7434, 0.256, 0.0885], ["Si", 0.5076, 0.5025, 0.0876], ["Ge", 0.7438, 0.7489, 0.0864], ["Si", 0.1254, 0.3823, 0.0461], ["Ge", 0.3893, 0.1322, 0.0428], ["Si", 0.1261, 0.8754, 0.0398], ["Ge", 0.3856, 0.6319, 0.0442], ["Si", 0.6293, 0.3852, 0.04], ["Ge", 0.889, 0.1378, 0.0496], ["Si", 0.6202, 0.8857, 0.0426], ["Ge", 0.8743, 0.6188, 0.041], ["Si", 0.9953, 0.2702, 0.0038], ["Ge", 0.2906, 0.979, 0.9975], ["Si", 0.9605, 0.7822, 0.0034], ["Ge", 0.2677, 0.4891, 0.002], ["Si", 0.4853, 0.2837, 0.9989], ["Ge", 0.7692, 0.0129, 0.0042], ["Si", 0.4963, 0.7647, 0.9988], ["Ge", 0.7802, 0.4753, 0.9853], ["O", 0.6508, 0.4887, 0.8441], ["N", 0.7423, 0.2737, 0.6828], ["O", 0.8655, 0.7621, 0.6655], ["O", 0.3921, 0.8546, 0.9763], ["O", 0.7474, 0.0633, 0.5646], ["Sc", 0.9084, 0.1955, 0.9189], ["N", 0.484, 0.2639, 0.8525], ["O", 0.278, 0.7313, 0.8106], ["O", 0.0714, 0.7868, 0.7091], ["O", 0.3045, 0.8555, 0.5542], ["N", 0.0556, 0.6193, 0.889], ["Sc", 0.1594, 0.1683, 0.66], ["Sc", 0.6373, 0.1364, 0.9144], ["O", 0.6703, 0.7395, 0.6088], ["O", 0.7248, 0.7258, 0.8726], ["Sc", 0.6875, 0.8769, 0.7562], ["O", 0.9516, 0.2673, 0.7331], ["Sc", 0.191, 0.8801, 0.8348], ["Sc", 0.5273, 0.6219, 0.7349], ["Sc", 0.489, 0.6731, 0.6246], ["N", 0.5413, 0.2428, 0.9524], ["N", 0.5709, 0.762, 0.7906], ["O", 0.1556, 0.8082, 0.6245], ["N", 0.2133, 0.4952, 0.8351], ["Sc", 0.8332, 0.6394, 0.615], ["Sc", 0.394, 0.8998, 0.9041], ["Sc", 0.1344, 0.4509, 0.8932], ["Sc", 0.8145, 0.3979, 0.8595], ["N", 0.5435, 0.999, 0.8889], ["O", 0.1892, 0.4932, 0.5561], ["O", 0.6762, 0.511, 0.759], ["O", 0.4574, 0.0121, 0.7477], ["Sc", 0.1468, 0.706, 0.931], ["Sc", 0.9962, 0.5394, 0.5446], ["O", 0.8629, 0.8857, 0.9964], ["O", 0.4459, 0.513, 0.8941], ["O", 0.0612, 0.198, 0.9644], ["Sc", 0.303, 0.3246, 0.825], ["O", 0.3196, 0.0654, 0.664], ["O", 0.6388, 0.8392, 0.5155], ["Sc", 0.4336, 0.3403, 0.9097], ["Sc", 0.4366, 0.8061, 0.5178], ["N", 0.4138, 0.5088, 0.7764], ["O", 0.2739, 0.292, 0.6164], ["O", 0.9327, 0.8808, 0.5912], ["O", 0.3673, 0.9524, 0.8363], ["O", 0.3573, 0.7364, 0.7289], ["O", 0.4279, 0.9328, 0.4729], ["O", 0.0453, 0.034, 0.6951], ["Sc", 0.2476, 0.6009, 0.7582], ["O", 0.8592, 0.3065, 0.8067], ["Sc", 0.2784, 0.9505, 0.6076], ["Sc", 0.9399, 0.8045, 0.5357], ["Sc", 0.4596, 0.9436, 0.6839], ["N", 0.7664, 0.5223, 0.9301], ["O", 0.3727, 0.3752, 0.9838], ["Sc", 0.3765, 0.6001, 0.8408], ["N", 0.5073, 0.5477, 0.6762], ["O", 0.2157, 0.9533, 0.7698], ["Sc", 0.2294, 0.698, 0.5684], ["O", 0.4822, 0.2819, 0.6852], ["Sc", 0.7095, 0.1664, 0.6171], ["Sc", 0.723, 0.8753, 0.6475], ["Sc", 0.6078, 0.4046, 0.6543], ["O", 0.2557, 0.3032, 0.8978], ["O", 0.7691, 0.2191, 0.8797], ["Sc", 0.8769, 0.6526, 0.9022], ["Sc", 0.185, 0.4566, 0.6269], ["Sc", 0.7779, 0.1303, 0.796], ["O", 0.619, 0.8411, 0.698], ["O", 0.1492, 0.5657, 0.4547], ["O", 0.3087, 0.6803, 0.4954], ["O", 0.2066, 0.54, 0.9527], ["O", 0.748, 0.488, 0.6252], ["Sc", 0.2701, 0.4748, 0.5012], ["Sc", 0.0475, 0.9242, 0.7563], ["Sc", 0.0763, 0.4011, 0.7185], ["Sc", 0.3661, 0.3862, 0.7177], ["O", 0.9815, 0.7349, 0.955], ["O", 0.66, 0.9986, 0.8121], ["Sc", 0.2296, 0.1938, 0.563], ["N", 0.9113, 0.9566, 0.4935], ["O", 0.0595, 0.5663, 0.7612], ["Sc", 0.0203, 0.1991, 0.825], ["Sc", 0.2566, 0.7153, 0.6707], ["O", 0.8182, 0.7472, 0.7615], ["Sc", 0.6081, 0.8501, 0.8518], ["O", 0.7514, 0.0522, 0.7347], ["O", 0.0277, 0.1027, 0.8836], ["O", 0.5678, 0.6886, 0.9641], ["N", 0.3942, 0.8238, 0.643], ["N", 0.6309, 0.0908, 0.4608], ["Sc", 0.8011, 0.3715, 0.7414], ["Sc", 0.5957, 0.6101, 0.906], ["Sc", 0.1744, 0.1525, 0.9148], ["O", 0.9925, 0.5235, 0.61], ["Sc", 0.4937, 0.0874, 0.8313], ["O", 0.4376, 0.4468, 0.4827], ["O", 0.219, 0.8367, 0.8961], ["O", 0.4846, 0.6667, 0.5582], ["O", 0.3671, 0.0972, 0.5768], ["Sc", 0.3936, 0.8528, 0.7774], ["N", 0.8423, 0.6497, 0.5481], ["N", 0.1185, 0.0848, 0.5994], ["N", 0.1932, 0.1894, 0.8114], ["O", 0.2349, 0.2884, 0.4994], ["O", 0.2804, 0.0357, 0.9443], ["O", 0.579, 0.0619, 0.6543], ["Sc", 0.8835, 0.1292, 0.7], ["Sc", 0.7279, 0.9927, 0.5091], ["Sc", 0.8915, 0.3829, 0.642], ["O", 0.4044, 0.2644, 0.7705], ["O", 0.2184, 0.2608, 0.7164], ["O", 0.9856, 0.3396, 0.8838], ["O", 0.066, 0.3338, 0.657], ["N", 0.6181, 0.6169, 0.4692], ["O", 0.8769, 0.2363, 0.6047], ["O", 0.9055, 0.4894, 0.702], ["Sc", 0.5553, 0.3822, 0.8005], ["O", 0.5761, 0.2817, 0.6064], ["Sc", 0.7255, 0.6295, 0.8071], ["O", 0.8408, 0.0238, 0.6463], ["Sc", 0.0525, 0.6251, 0.8231], ["O", 0.4756, 0.7468, 0.88], ["Sc", 0.936, 0.6651, 0.7216], ["Sc", 0.0108, 0.8824, 0.6531], ["Sc", 0.4333, 0.1888, 0.6282], ["Sc", 0.9323, 0.0679, 0.5861], ["O", 0.8875, 0.3432, 0.9781], ["O", 0.6567, 0.2543, 0.7692], ["Sc", 0.6601, 0.6759, 0.5399], ["O", 0.9461, 0.0602, 0.7906], ["O", 0.0783, 0.6989, 0.534], ["O", 0.7785, 0.0809, 0.9525], ["O", 0.9715, 0.446, 0.4886], ["Sc", 0.6041, 0.1709, 0.7145], ["O", 0.8791, 0.5673, 0.8374], ["O", 0.045, 0.8084, 0.8084], ["N", 0.2247, 0.5125, 0.698], ["O", 0.2939, 0.6066, 0.62], ["Sc", 0.2818, 0.1318, 0.7568], ["O", 0.1087, 0.1026, 0.4675]]}, "definitions": "The barrier for holes is the channel's valence edge less the insulator's, and that for electrons is the insulator's conduction edge less the channel's. By our own rule, the glass's valence edge passes over one filled level for every 20 anions, which in oxides usually puts it 0.2 to 0.7 eV under the highest, and with nitrogen can put it further. Its conduction edge passes over up to as many empty levels that are spread over fewer than ten atoms.", "run_times": ["r²SCAN and HSE06 on the channel's crystal in our DFT code (8 atoms): 40 s on 16 vCPUs (AMD EPYC).", "melt, quench and vibrations of the glass with PET-MAD, 6 runs (111 atoms): 2,150 to 3,052 s each on 4 vCPUs (AMD EPYC).", "r²SCAN relaxation of the glass in our DFT code, 6 runs (111 atoms): 110 to 564 s each on 16 vCPUs (AMD EPYC).", "levels of the glass in our DFT code, once with HSE06 and twice with dielectric-dependent PBE0, 6 runs (111 atoms): 247 to 531 s each on 16 vCPUs (AMD EPYC).", "melt and quench of the insulator on the channel with PET-MAD, 10 runs (230 atoms): 503 to 1,784 s each on 16 vCPUs (AMD EPYC, Intel Xeon).", "r²SCAN relaxation of the stack in our DFT code, 10 runs (230 atoms): 162 to 500 s each on 16 vCPUs (AMD EPYC, Intel Xeon)."]}